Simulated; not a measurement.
{"formula": "Al2(CN2)3", "space_group": "R-3c", "property": "point defect", "of": {"defect": "Al on N's site"}, "method": {"name": "r²SCAN supercell at one k-point, searched from several starting structures in PBEsol, corrected for its size, and set against HSE06's band edges", "program": "VASP 6.6.1, with our DFT code for the band edges and the permittivity, and pydefect 0.10.1 for the correction"}, "notes": ["Charges from +4 to −2 were calculated, in a supercell of 88 atoms whose images lie 10.9 Å apart. There, at one mean-value k-point, away from Γ, VASP relaxed 24 defect structures with PBEsol, and then, with r²SCAN, the best at each charge that the defect held. A relaxation stops, often at its first step in the second functional, once it is predicted to gain under 4 meV more in the first or 8 meV in the second, and that gain is counted. One that runs out of steps may have up to 50 meV left. The size correction (after Kumagai and Oba) uses a static permittivity of 5.9 to 14.1 by axis.", "The remaining notes are on the crystal's structure and ground state.", "The gap in r²SCAN is typically 20 to 30% too narrow, by our tests."], "caution": "Some of these results are doubtful; see the notes after them.", "structure": {"cell": {"a": 5.429, "c": 27.472}, "sites": [["Al", "12c", 0, 0, 0.1652], ["C", "18e", 0.3137, 0, 0.25], ["N", "36f", 0.001, 0.3874, 0.54]], "relaxed_in": "r²SCAN", "starting_structure": "a calculated one from the Alexandria database"}, "values": {"host_band_gap_eV": 4.17, "stable_charges": [4, 3, 2, 1, 0, -1, -2], "further_charges_may_be_stable": true, "transition_levels": [{"charges": "+4/+3", "above_valence_band_eV": 2.14, "below_conduction_band_eV": 2.03}, {"charges": "+3/+2", "above_valence_band_eV": 2.16, "below_conduction_band_eV": 2.01}, {"charges": "+2/+1", "above_valence_band_eV": 2.92, "below_conduction_band_eV": 1.26}, {"charges": "+1/0", "above_valence_band_eV": 2.94, "below_conduction_band_eV": 1.23}, {"charges": "0/-1", "above_valence_band_eV": 3.2, "below_conduction_band_eV": 0.98}, {"charges": "-1/-2", "above_valence_band_eV": 3.28, "below_conduction_band_eV": 0.9}], "formation_energy_with_fermi_level_at_valence_band_top_eV": {"+4": -2.1, "+3": 0.04, "+2": 2.2, "+1": 5.12, "0": 8.06, "-1": 11.26, "-2": 14.54}, "formation_energy_with_fermi_level_in_mid_gap_eV": null, "growth_for_these_energies": {"chemical_potentials_from_elements_at_0_K_eV": {"Al": -3.26, "N": 0.0}, "in_equilibrium_with": ["the phases into which the crystal would decompose, in its place", "solid AlN from the Materials Project"]}, "unpaired_electrons": {"+4": 0, "+3": 1, "+2": 0, "+1": 1, "0": 0, "-1": 1, "-2": 0}, "capture_of_a_carrier": {"charge_before": 3, "captures": "hole", "zero_phonon_line_eV": 2.14, "relaxation_energy_eV": 1.0, "mean_phonon_energy_meV": 109, "huang_rhys_factor": 9.2, "classical_barrier_to_nonradiative_capture_eV": 0.32, "emission_peak_if_radiative_eV": 1.14, "emission_width_at_300_K_eV": 0.79}}, "ground_state": {"method": "r²SCAN", "program": "our DFT code", "energy_above_hull_meV_per_atom": 70, "magnetic_order": "none"}, "notes_on_the_results": {"notes": ["Aligned by the mean electrostatic potential, HSE06's valence-band top lies 0.54 eV below r²SCAN's, and its conduction-band bottom 0.23 eV above r²SCAN's, whose gap is 3.41 eV with the supercell's settings. Unless it is said below, a deep level stays put while those edges move, so its depth changes by that edge's shift.", "At a charge of −2, it has 4 N at 2.01 to 2.04 Å and 3 C at 2.03 to 2.44 Å, where N had 1 C at 1.22 Å, and lies 2.1 Å off the site, and one C atom has moved 1.2 Å off its site. At a charge of −1, with one unpaired electron and 51% of the atoms' spin on one N, it has 4 N at 2.00 to 2.07 Å and 1 C at 2.03 Å, where N had 1 C at 1.22 Å, and lies 2.1 Å off the site, and 2 C atoms have moved 0.9 to 1.1 Å off their sites. At a charge of 0, it has 4 N at 1.97 to 2.14 Å and 1 C at 2.10 Å, where N had 1 C at 1.22 Å, and lies 2.3 Å off the site, and one C atom has moved 1.2 Å off its site. At a charge of +1, with one unpaired electron and 65% of the atoms' spin on one N and two C, it has 4 N at 1.93 to 2.23 Å and 2 C at 2.08 to 2.35 Å, where N had 1 C at 1.22 Å, and lies 2.2 Å off the site, and 2 C atoms have moved 0.8 to 1.0 Å off their sites. At a charge of +2, it has 5 N at 1.96 to 2.25 Å and 1 C at 2.17 Å, where N had 1 C at 1.22 Å, and lies 2.3 Å off the site, and one C atom has moved 0.9 Å off its site.", "By these energies the crystal can't form from N₂ at 1000 K and 1 bar (−1.03 eV for N), so, of the growths that its competing phases allow, the one that needs the least of that gas is taken, whether or not it is the best. These energies put the crystal 64 meV per atom above its competing phases of other formulas, so it is taken as level with them, which narrows the chemical potentials' range or fixes them.", "At a charge of +3 the defect can capture a hole from the valence-band top, which frees 2.14 eV. The atoms then move, by 2.2 amu^½ Å in mass-weighted distance, and give 1.00 eV to phonons, so the emission peaks at 1.14 eV. Of that relaxation, 0.38 eV is the correction for the cell's size, mostly for the ions' polarisation beyond it. The motion and its forces are only those within the cell. By the forces that set off that motion, the phonons' mean energy is 109 meV, and so the Huang–Rhys factor is 9.2. That makes the band 0.78 eV wide at half its height in the cold, and 0.79 eV at 300 K. The two states' parabolas cross 0.32 eV up, which is the classical barrier to capture without light. Any error in HSE06's gap passes into these energies. Stiff modes rule the phonons' mean energy, so the Huang–Rhys factor is a lower bound. The hole is taken from its band's edge, though by this method it first traps itself in this crystal, by perhaps 0.24 eV, which would lower the zero-phonon line by as much. In our tests in GaN, this method's emission peaks were 0.15 to 0.9 eV too low.", "These numbers aren't settled, and are only for information. In mid-gap the formation energy came out at 6.25 eV.", "With the Fermi level less than 0.53 eV above the valence-band top its energy is below zero, so it would form until it had pushed the Fermi level back. No growth is in equilibrium with so unstable a crystal. Its own atoms' chemical potentials are on average 0.06 eV higher than those that are used, and one element's may be many times that, which would shift the formation energies, but not the levels. The supercell's shape and volume were held, and the strain around this Al reaches its images, so the formation energies may be too high or too low.", "The size correction reaches 3.6 eV, so the energy at a charge of +4 and +3 is less sure. The charges +3, +1 and −1 are stable by 0.04 eV at most, which is within this method's error, so they may not all be stable. Its structure at a charge of +4 and +3 isn't described here, and may differ by bonds that are broken or made. No charge more positive than +4 was calculated, though it may reach one, so a level may be missing, and the formation energy too high. At a charge of −2, −1, 0, +1 and +2 it has moved so far that it is really an interstitial beside a vacancy. Only the nearest neighbours are listed, so longer bonds may be left out. HSE06 often makes so wide a gap too narrow, by a few tenths of an eV or, in the widest, by over 2 eV, so levels may lie further from one edge or both than is given, and one just inside the true gap may be missed. The edges' error also passes into the formation energies of charged states, and of those with a shallow or localised carrier."], "on_the_method": {"known_error": "This sort of defect wasn't checked systematically, but donors' levels deeper than 0.1 eV were 0.4 eV from measured ones on average, and anion vacancies' 0.6 eV; formation energies were 0.5 eV off for Schottky and Frenkel pairs, nearly all in halides, and a like calculation of neutral oxygen vacancies was 0.8 eV off."}}, "run_times": {"this_property": ["Our DFT code, r²SCAN single point (22 atoms, 49 k-points): 4 s on 4 vCPUs (AMD EPYC 9R45).", "Our DFT code, HSE06 single point with band energies (22 atoms, 25 k-points, bands at 2 k-points): 28 s on 16 vCPUs (AMD EPYC).", "Our DFT code, r²SCAN single point with band energies (22 atoms, 108 k-points, bands at 4 k-points): 8 s on 4 vCPUs (AMD EPYC).", "Our DFT code, r²SCAN DFPT Γ-point phonons, permittivity and Born charges with their ground state (22 atoms, 49 k-points, further k-points of its own for the field's response): 25 s on 16 vCPUs (AMD EPYC).", "pydefect, finite-size charge corrections, 28 runs: 2 to 3 s each on 4 vCPUs, summing to 61 s.", "Its runs, timed or not, include those on the perfect crystal, and any on an element, but not those behind its hull of competing phases."]}}